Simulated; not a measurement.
{"formula": "K3FeO4", "space_group": "Pnma", "property": "Bader charges", "method": {"name": "r²SCAN+U (U = 2.5 eV on Fe), with Bader's analysis of the density", "program": "our DFT code", "known_error": "In our tests on over 100 crystals, our DFT code's and VASP's mean charges of an element differed by 0.01 e in the median, and by about 0.3 e at most, in perchlorates, where our DFT code's match a calculation with all the electrons."}, "notes": ["Sites are numbered by element in the order of the structure's list, and are given only where an element's atoms differ by 0.05 e or more.", "A Bader charge is not an oxidation state: in a salt it's usually smaller, and in an alloy it also counts how the atoms share the space.", "Our own script averages the atoms' charges, and gives any maximum of the density on a bond between two like atoms of a non-metal or metalloid to those atoms.", "The remaining notes are on the crystal's structure and ground state.", "In our tests on oxides, the gap in r²SCAN with a U missed measured ones by 0.5 eV on average, and was about as often too wide as too narrow.", "r²SCAN+U can choose the wrong magnetic order, or give one to a crystal that really has none."], "caution": "The crystal's structure or ground state is in some doubt; see the notes after the results.", "structure": {"cell": {"a": 7.643, "b": 9.036, "c": 7.786}, "sites": [["K", "4c", 0.1703, 0.25, 0.0571], ["K", "8d", 0.0355, 0.5354, 0.2807], ["Fe", "4c", 0.2269, 0.25, 0.5079], ["O", "4c", 0.0216, 0.25, 0.4233], ["O", "4c", 0.214, 0.25, 0.7255], ["O", "8d", 0.185, 0.5786, 0.9581]], "relaxed_in": "r²SCAN+U (U = 2.5 eV on Fe)", "starting_structure": "a measured one from the Crystallography Open Database"}, "values": {"mean_charges_e": {"K": 0.85, "Fe": 1.8, "O": -1.09}, "charges_of_unlike_sites_e": {"O1": -1.06, "O2": -1.04, "O3": -1.12}, "mean_basin_volumes_Å3": {"K": 18.9, "Fe": 8.3, "O": 17.4}}, "ground_state": {"method": "r²SCAN+U", "program": "our DFT code", "energy_above_hull_meV_per_atom": 3, "magnetic_order": "ferromagnetic", "kind_of_order_is_decided_in_this_method": false}, "notes_on_the_results": {"notes": ["The remaining notes are on the crystal's structure and ground state.", "The magnetic order is undecided, since the lowest states are too close to rank with confidence.", "The gap depends on the order: in r²SCAN+U and on the same k-points, another state, with opposed spins and no net moment, has a gap that is 0.13 eV wider."]}, "run_times": {"this_property": ["Our DFT code, r²SCAN+U single point with Bader charges (32 atoms, 96 k-points, spin-polarised): 74 s on 16 vCPUs (AMD EPYC)."]}}